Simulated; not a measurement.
{"subject": "GaN with F on 6.25% of the N sites (2.7×10²¹ cm⁻³)", "series": ["Dopants on 6.25% of the N sites of GaN (2.7×10²¹ cm⁻³)", "F on N in GaN"], "host": {"name": "GaN", "space_group": "P6_3mc", "conventional_vectors_ang": {"a": [1.592, 2.757, 0.0], "b": [1.592, -2.757, 0.0], "c": [0.0, 0.0, -5.184]}, "about": "Its lattice was relaxed beforehand in our DFT code, with r²SCAN.", "conduction_edge_at": "Γ", "valence_edge_at": "Γ"}, "cell": {"about": "One neutral dopant in a periodic cell with the undoped lattice, so the dopants form an ordered array, all of them substitutional, with no pairs, clusters or compensating defects. It doesn't show whether so much can be dissolved, or how much of it would be active in a real sample. In particular, one neutral dopant can't form a negative DX centre by taking another's electron.", "formula": "Ga16N15F", "nearest_dopants_apart_ang": 6.4, "vectors_ang": [[3.184, -5.515, 0.0], [-3.184, -5.515, 0.0], [0.0, 0.0, -10.369]]}, "structure": {"method": "r²SCAN in VASP 6.6.1 (our patched build), on a k-mesh of 4×4×4, shifted off Γ, with our own optimiser. PBEsol first relaxed 6 starts with no symmetry in a cell of 72 atoms: the dopant on its site, with its neighbours moved out or in, with a bond broken in either of two ways, and shaken. r²SCAN then relaxed the lowest few there, each with the symmetry that it nearly had, and the best once more with no symmetry and a bond stretched. That search was repeated in a cell of 32 atoms, where free electrons cost more, and its best form, if new, was tried too. The lowest, and up to five others that might be lower at this concentration, were then relaxed in this cell. A form with less symmetry is taken only if it's lower by about 0.03 eV. In r²SCAN, a dopant whose valence differs from the replaced atom's began with a moment, and unless one is given lost it, or was lower without it. A hybrid's own relaxation, which wasn't run, might trap a carrier that this leaves free.", "known_error": "The search can miss a lower form for a dopant with two or more spare electrons. ", "site": "N site, beside 4 Ga", "point_group": "m", "keeps_the_site's_symmetry": false, "dopant's_move_ang": 1.12, "bonds_ang": ["Ga 1.915", "Ga 2.091", "Ga 2.091", "Ga 2.868"], "the_replaced_atom's_bonds_ang": ["Ga 1.946", "Ga 1.946", "Ga 1.946", "Ga 1.954"], "atoms_near_the_dopant_ang": ["F 0.000 0.000 0.000", "Ga -0.783 -0.452 -1.688", "Ga -0.827 1.414 1.299", "Ga 0.811 -1.423 1.299", "N 0.772 2.350 0.663", "N 2.421 -0.506 0.663", "N -0.818 1.425 -2.049", "N 0.825 -1.420 -2.049", "Ga 0.772 2.296 -1.290", "Ga 2.374 -0.479 -1.290", "Ga -2.212 -1.277 1.303", "Ga 2.349 1.356 1.241"], "other_forms": [{"energy_over_it_eV": 0.17, "site": "N site, beside 4 Ga", "point_group": "m", "keeps_the_site's_symmetry": false, "dopant's_move_ang": 1.03, "bonds_ang": ["Ga 1.862", "Ga 1.862", "Ga 2.413", "Ga 2.686"]}, {"energy_over_it_eV": 0.19, "site": "N site, beside 4 Ga", "point_group": "m", "keeps_the_site's_symmetry": false, "dopant's_move_ang": 0.85, "bonds_ang": ["Ga 1.879", "Ga 1.940", "Ga 2.455", "Ga 2.455"]}, {"energy_over_it_eV": 0.5, "site": "N site, beside 4 Ga", "point_group": "3m", "keeps_the_site's_symmetry": true, "dopant's_move_ang": 0.65, "bonds_ang": ["Ga 1.836", "Ga 2.261", "Ga 2.261", "Ga 2.261"]}], "notes": ["Another site or form lies close, and the other methods might prefer it."]}, "lattice_strain": {"method": "r²SCAN in VASP 6.6.1 (our patched build): the doped cell's stress, less the undoped cell's and corrected for the plane waves' cutoff and the forces left on its atoms, over the host's stiffness. This is the strain that would free the cell, to first order, averaged over the dopant's orientations. It includes the free carriers' own effect. The bands below are at the undoped lattice, and the gap's further change is the undoped host's under this strain, in r²SCAN.", "known_error": "Against measured lattices, for 17 dopants in Si, Ge, diamond, GaAs, GaSb and two oxides, the median error in the strain over the dopants' density was 0.25 Å³, or 9%, with every sign right, which passed our check. In those oxides, Nb's in SrTiO₃ was 1% too large, and Sn's in In₂O₃ 37% too small. It has no layered host.", "mean_linear_strain_percent": 0.427, "by_axis_percent": {"across c": 0.119, "along c": 1.044}, "linear_strain_over_the_dopants'_density_ang3": 1.56, "gap's_further_change_eV": -0.122}, "bands": {"method": "Each method is a self-consistent run in VASP 6.6.1 (our patched build) on the structure above, with a Gaussian smearing of 0.08 eV and no spin–orbit coupling. Our own script unfolds its orbitals by projecting them on the host's Bloch states. A doped cell's band edge is where most of the weight of the host's edge state has gone, so the dopant's own states may lie in the gap beyond it. Where the dopant splits degenerate states, an edge or valley is the mean of those that fold onto one k-point of the cell. Changes are from the same cell with no dopant, and an edge's own shift is against the mean potential at the cores of the host's atoms beyond the dopant's neighbours. A share on an atom is that of the weight within all the atoms' spheres. Carriers count as free where over half of their orbital (or 35%, if that gives a whole number of them) lies on the host's few states nearest the edge, or nearly all on its nearest dozen, and the edge itself holds some. Two filled orbitals that share one such state evenly count as one. The plane waves reach 430 eV, with the PAW files F, Ga_d_GW and N_GW. Levels are from the doped cell's valence edge, and their ranges are over the k-points that were run. The dopant's own are the states with over a quarter of their weight on it, within the energies that were looked at. For these levels, an edge that isn't well defined is taken as the undoped cell's, aligned by the potential at the cores, or, in a cell with no free carriers or partly filled band, as its lowest empty level, if that is higher.", "known_error": "Which of a dopant's carriers are bound, and its own levels, weren't checked against measurements, and one dopant in a cell can't be a mixture of charge states. Mo on 6.25% of In₂O₃'s In sites has no free electrons here in HSE06, though measured Mo-doped films have 2 to 5×10²⁰ cm⁻³. In our tests on F in ZnO and Al in Si, a cutoff of 620 eV with finer grids moved the meta-GGAs' change of gap, Fermi level and mass by at most 1%. For Al in 54 atoms of Si, a finer k-mesh moved HSE06's by 3%, 1% and under 1%. The array's shape matters. For 147 dopants in two shapes of cell, scaled to one concentration, r²SCAN's change of gap differed by a median of 0.012 eV (28% of it), and for one in ten by over 0.04 eV, or more than its own size. ", "HSE06, a screened hybrid": {"k_mesh": "3×3×3, through Γ", "spin": "It was run without spin.", "outcome": "It gives no free carriers.", "undoped_gap_eV": 3.199, "conduction_edge": {"note": "It isn't well defined, since the dopant spreads its weight over levels that lie well apart.", "split_between": [{"shift_eV": -2.608, "weight_percent": 22}, {"shift_eV": 0.533, "weight_percent": 68}]}, "valence_edge": {"shift_eV": -0.146, "weight_kept_percent": 83, "on_the_dopant_percent": 0.4, "split_between": [{"shift_eV": -0.171, "weight_percent": 38}, {"shift_eV": -0.118, "weight_percent": 43}]}, "gap_between_the_cell's_filled_and_empty_bands_at_the_k_points_run_eV": 1.775, "impurity_bands_in_the_gap": [{"range_at_its_few_k_points_eV": [0.74, 2.1], "on_the_dopant_percent": 10, "on_its_neighbours_percent": 47, "can_hold_electrons": 2}], "energies_looked_at_eV": [-1.0, 7.4], "notes": ["Its k-mesh is too coarse to give a wide band's mean level or filling, and may part one such band into several entries."]}, "r²SCAN, a meta-GGA": {"k_mesh": "6×6×6, shifted off Γ", "spin": "It was run without spin.", "outcome": "It gives no free carriers.", "undoped_gap_eV": 2.327, "conduction_edge": {"note": "It isn't well defined, since the dopant spreads its weight over levels that lie well apart.", "split_between": [{"shift_eV": -1.951, "weight_percent": 25}, {"shift_eV": 0.563, "weight_percent": 64}]}, "valence_edge": {"shift_eV": -0.137, "weight_kept_percent": 82, "on_the_dopant_percent": 0.5, "split_between": [{"shift_eV": -0.163, "weight_percent": 36}, {"shift_eV": -0.108, "weight_percent": 43}]}, "gap_between_the_cell's_filled_and_empty_bands_at_the_k_points_run_eV": 1.223, "impurity_bands_in_the_gap": [{"mean_eV": 1.39, "range_eV": [0.51, 1.8], "filled_percent": 100, "on_the_dopant_percent": 11, "on_its_neighbours_percent": 45, "can_hold_electrons": 2}], "energies_looked_at_eV": [-1.0, 6.5]}, "TASK, a meta-GGA made for band gaps": {"k_mesh": "6×6×6, shifted off Γ", "spin": "It was run without spin.", "outcome": "It gives no free carriers.", "undoped_gap_eV": 2.987, "conduction_edge": {"note": "It isn't well defined, since the dopant spreads its weight over levels that lie well apart.", "split_between": [{"shift_eV": -2.44, "weight_percent": 21}, {"shift_eV": 0.527, "weight_percent": 68}]}, "valence_edge": {"shift_eV": -0.139, "weight_kept_percent": 82, "on_the_dopant_percent": 0.5, "split_between": [{"shift_eV": -0.167, "weight_percent": 36}, {"shift_eV": -0.108, "weight_percent": 43}]}, "gap_between_the_cell's_filled_and_empty_bands_at_the_k_points_run_eV": 1.738, "impurity_bands_in_the_gap": [{"mean_eV": 1.52, "range_eV": [0.69, 1.91], "filled_percent": 100, "on_the_dopant_percent": 10, "on_its_neighbours_percent": 45, "can_hold_electrons": 2}], "energies_looked_at_eV": [-1.0, 7.2]}, "LAK, a meta-GGA made for gaps and bonding": {"k_mesh": "6×6×6, shifted off Γ", "spin": "It was run without spin.", "outcome": "It gives no free carriers.", "undoped_gap_eV": 2.704, "conduction_edge": {"note": "It isn't well defined, since the dopant spreads its weight over levels that lie well apart.", "split_between": [{"shift_eV": -2.222, "weight_percent": 23}, {"shift_eV": 0.538, "weight_percent": 67}]}, "valence_edge": {"shift_eV": -0.133, "weight_kept_percent": 82, "on_the_dopant_percent": 0.5, "split_between": [{"shift_eV": -0.158, "weight_percent": 37}, {"shift_eV": -0.106, "weight_percent": 43}]}, "gap_between_the_cell's_filled_and_empty_bands_at_the_k_points_run_eV": 1.52, "impurity_bands_in_the_gap": [{"mean_eV": 1.46, "range_eV": [0.62, 1.86], "filled_percent": 100, "on_the_dopant_percent": 11, "on_its_neighbours_percent": 45, "can_hold_electrons": 2}], "energies_looked_at_eV": [-1.0, 6.9]}, "agreement": "The methods agree on the number of free carriers."}, "run_times": ["PBEsol relaxation of a doped cell in VASP, 12 runs (32 to 72 atoms): 203 to 770 s each on 8 vCPUs (AMD EPYC, Intel Xeon).", "r²SCAN relaxation of a doped cell in VASP, 9 runs (32 to 72 atoms): 857 to 3,335 s each on 32 vCPUs (AMD EPYC, Intel Xeon).", "r²SCAN relaxation of a doped cell in VASP, 9 runs (32 atoms): 560 to 2,804 s each on 16 vCPUs (AMD EPYC, Intel Xeon).", "r²SCAN bands of the doped cell in VASP (32 atoms): 473 s on 32 vCPUs (Intel Xeon).", "r²SCAN stress of the doped cell in VASP (32 atoms): 1,049 s on 32 vCPUs (AMD EPYC).", "r²SCAN stress of the undoped cell in VASP (32 atoms): 796 s on 16 vCPUs (AMD EPYC).", "r²SCAN bands of the undoped cell in VASP (32 atoms): 345 s on 16 vCPUs (AMD EPYC).", "TASK bands of the doped cell in VASP (32 atoms): 859 s on 32 vCPUs (AMD EPYC).", "TASK bands of the undoped cell in VASP (32 atoms): 553 s on 16 vCPUs (AMD EPYC).", "LAK bands of the doped cell in VASP (32 atoms): 480 s on 32 vCPUs (AMD EPYC).", "LAK bands of the undoped cell in VASP (32 atoms): 384 s on 16 vCPUs (AMD EPYC).", "HSE06 bands of the doped cell in VASP (32 atoms): 4,239 s on 32 vCPUs (AMD EPYC).", "HSE06 bands of the undoped cell in VASP (32 atoms): 2,737 s on 32 vCPUs (AMD EPYC)."]}